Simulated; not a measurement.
{"formula": "YSc3Pd8Sn4", "space_group": "R-3m", "property": "electric field gradients and quadrupole couplings", "method": {"name": "r²SCAN", "program": "our DFT code", "known_error": "In our tests on 74 crystals, 83 quadrupole couplings of various elements lay typically 10% from the measured ones, and within 25% four times in five, though small ones can be far off."}, "notes": ["The gradients are for atoms at rest. Vzz is the tensor's principal value of largest size. A coupling is the size of eQVzz/h, for the isotope's tabulated quadrupole moment Q (Stone, IAEA, INDC(NDS)-0833, 2021). A site's number counts its element's sites in the structure's order.", "Spin–orbit coupling is left out, which can move the gradients at and beside Sn. In our tests it moved some heavy elements' by next to nothing, and Bi's in Bi₂Se₃ by over half."], "caution": "Some of these results are doubtful; see the notes after them.", "values": {"sites": {"Y": {"Vzz_1e21_V_per_m2": -2.88, "asymmetry": 0.0}, "Sc1": {"Vzz_1e21_V_per_m2": 0.5, "asymmetry": 0.0, "Vzz_axis": "along c (towards a neighbouring Pd)", "isotope": "45Sc", "quadrupole_coupling_size_MHz": 2.69, "highest_NQR_line_MHz": 0.576}, "Sc2": {"Vzz_1e21_V_per_m2": -0.4, "asymmetry": 0.0, "Vzz_axis": "along c (towards a neighbouring Pd)", "isotope": "45Sc", "quadrupole_coupling_size_MHz": 2.14, "highest_NQR_line_MHz": 0.458}, "Pd1": {"Vzz_1e21_V_per_m2": -0.7, "asymmetry": 0.0, "isotope": "105Pd", "quadrupole_coupling_size_MHz": 11.1, "highest_NQR_line_MHz": 3.34}, "Pd2": {"Vzz_1e21_V_per_m2": -0.75, "asymmetry": 0.0, "isotope": "105Pd", "quadrupole_coupling_size_MHz": 12.0, "highest_NQR_line_MHz": 3.6}, "Pd3": {"Vzz_1e21_V_per_m2": 7.32, "asymmetry": 0.0, "isotope": "105Pd", "quadrupole_coupling_size_MHz": 117, "highest_NQR_line_MHz": 35.1}, "Pd4": {"Vzz_1e21_V_per_m2": null}, "Sn1": {"Vzz_1e21_V_per_m2": -2.16, "asymmetry": 0.0}, "Sn2": {"Vzz_1e21_V_per_m2": 6.5, "asymmetry": 0.0}}}, "structure": {"cell": {"a": 4.639, "c": 46.386}, "sites": [["Y", "3a", 0, 0, 0], ["Sc", "3b", 0, 0, 0.5], ["Sc", "6c", 0, 0, 0.2474], ["Pd", "6c", 0, 0, 0.065], ["Pd", "6c", 0, 0, 0.1859], ["Pd", "6c", 0, 0, 0.3051], ["Pd", "6c", 0, 0, 0.4387], ["Sn", "6c", 0, 0, 0.1257], ["Sn", "6c", 0, 0, 0.3768]], "relaxed_in": "r²SCAN", "starting_structure": "a guess, made by putting other elements into another crystal's structure, and relaxing or resizing it with learned potentials"}, "ground_state": {"method": "r²SCAN", "program": "our DFT code", "energy_above_hull_meV_per_atom": 6, "magnetic_order": "none"}, "notes_on_the_results": {"notes": ["In 10²¹ V/m², Vzz comes out as −0.17 (asymmetry 0.00) at Pd4. That isn't given as a value, since it changes much with the k-points.", "The gradient at Pd1, Pd2 and Pd3 is what is left of large parts that cancel. In our repeats of gradients over 0.3 × 10²¹ V/m² that passed our other checks, our DFT code's and VASP's sizes differed by over a quarter at 3 of 36 sites of Pd and 12 of 55 of Pt.", "At Y, Pd1, Pd2, Pd3, Sn1 and Sn2, a coarser mesh of k-points may change the gradient by up to a quarter, or by 0.04 × 10²¹ V/m² where it is small."]}, "run_times": {"this_property": ["Our DFT code, r²SCAN single point with electric field gradients, 2 runs (16 atoms): 15 s (392 k-points) and 18 s (784 k-points) on 16 vCPUs (AMD EPYC)."]}}